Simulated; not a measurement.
{"formula": "C10H10Cl2N2O", "space_group": "P-1", "property": "relaxed structure and formation energy", "method": {"name": "r²SCAN+rVV10", "program": "dft", "known_error": "On molecular and organic crystals with hydrogen in our tests, none with a Hubbard U, it put 14 formation energies 0.1 eV per atom below their measured enthalpies, and made volumes 5% too small, on average. Its competing phases and elements may have used any of our builds. Put on one zero, their energies agreed within 0.13 meV per atom in nine of ten, but about one magnetic run in fifty ended in another state."}, "notes": ["The hull is built from a list of measured and predicted phases of these elements, in the same method. Most of those were relaxed by a learned potential and then loosely by DFT, which in a few left the potential's cell as it was.", "The formation energy leaves out zero-point energy, which matters with so much hydrogen, and in our tests those of compounds rich in N–H bonds lay 0.06 to 0.19 eV per atom below their measured enthalpies.", "The cohesive energy is relative to free atoms, and not to free molecules.", "An organic compound can lie far above the hull and still keep, since its bonds change only over high barriers.", "The groups are judged by their atoms' distances, and leave out bonds to metals.", "A label such as C1 counts that element's sites, in the structure's order.", "The formation energy is relative to graphite, H₂ molecules, O₂ molecules, N₂ molecules and Cl₂ molecules.", "Our list of phases has no other structure of this formula, so none was compared.", "In a crystal of molecules, the gap in r²SCAN+rVV10 was typically 35 to 45% narrower than by G₀W₀ in our tests."], "values": {"formation_energy_eV_per_atom": -0.131, "energy_above_hull_meV_per_atom": 336, "cohesive_energy_eV_per_atom": 4.75, "band_gap_eV": 3.85, "gap_is_direct": true, "least_direct_gap_eV": 3.85, "density_g_per_cm3": 1.52, "volume_Å3_per_atom": 10.68, "magnetic_order": "none", "covalent_groups_of_non_metals_per_formula_unit": {"C10H10Cl2N2O": 1}, "dimensions_of_bonding": 0, "is_polar": false, "nearest_neighbours_Å": {"H–N": 1.03, "C–H": 1.08, "C–O": 1.23, "C–N": 1.29, "C–C": 1.39, "C–Cl": 1.74}, "neighbours": {"C1": "1 N at 1.29 Å and 2 C at 1.49 Å", "C2 and C3": "3 H at 1.09 Å and 1 C at 1.49 Å", "C4, C5 and C7": "1 H at 1.08 Å and 2 C at 1.39 Å (C–C–C 119 to 121°)", "C6 and C9": "2 C at 1.39 Å (122° apart) and 1 Cl at 1.74 Å", "C8": "3 C (2 at 1.39 and 1 at 1.50 Å)", "C10": "1 O at 1.23 Å, 1 N at 1.35 Å and 1 C at 1.50 Å", "H1, H2, H3, H4, H5, H6, H7, H8 and H9": "1 C at 1.08 to 1.09 Å", "H10": "1 N at 1.03 Å, facing 1 O at 1.87 Å (N–H···O 169°)", "O": "1 C at 1.23 Å", "N1": "1 C at 1.29 Å and 1 N at 1.38 Å (C–N–N 116°)", "N2": "1 H at 1.03 Å, 1 C at 1.35 Å and 1 N at 1.38 Å (C–N–N 121°)", "Cl1 and Cl2": "1 C at 1.74 Å"}, "lowest_mixture_of_other_formulas": [{"formula": "NH4Cl", "space_group": "P-43m", "share_of_atoms": 0.48, "formation_energy_eV_per_atom": -0.706, "structure_is_from": "the Materials Project"}, {"formula": "C", "share_of_atoms": 0.4}, {"formula": "H2O", "space_group": "R-3", "share_of_atoms": 0.12, "formation_energy_eV_per_atom": -1.067, "structure_is_from": "the Materials Project"}], "energy_above_that_mixture_meV_per_atom": 336}, "structure": {"cell": {"a": 7.278, "b": 8.115, "c": 9.701, "alpha": 71.14, "beta": 79.95, "gamma": 87.8}, "sites": [["C", "2i", 0.0613, 0.2741, 0.4677], ["C", "2i", 0.1204, 0.8136, 0.5168], ["C", "2i", 0.1364, 0.4022, 0.3202], ["C", "2i", 0.1756, 0.0711, 0.0785], ["C", "2i", 0.2068, 0.8967, 0.0955], ["C", "2i", 0.2382, 0.1944, 0.9425], ["C", "2i", 0.2988, 0.8456, 0.9784], ["C", "2i", 0.3259, 0.1484, 0.8211], ["C", "2i", 0.3555, 0.9718, 0.8427], ["C", "2i", 0.4012, 0.2873, 0.6791], ["H", "2i", 0.0605, 0.3909, 0.2366], ["H", "2i", 0.1106, 0.8897, 0.5926], ["H", "2i", 0.1036, 0.1114, 0.1694], ["H", "2i", 0.1198, 0.535, 0.3246], ["H", "2i", 0.1674, 0.8989, 0.4046], ["H", "2i", 0.1595, 0.8001, 0.2016], ["H", "2i", 0.2272, 0.7162, 0.5476], ["H", "2i", 0.2849, 0.3861, 0.285], ["H", "2i", 0.3279, 0.7098, 0.9923], ["H", "2i", 0.3551, 0.426, 0.4739], ["O", "2i", 0.4532, 0.6331, 0.3317], ["N", "2i", 0.1397, 0.2364, 0.5828], ["N", "2i", 0.3047, 0.3232, 0.5668], ["Cl", "2i", 0.2055, 0.4134, 0.9226], ["Cl", "2i", 0.4711, 0.9094, 0.6957]], "relaxed_in": "r²SCAN+rVV10", "before_relaxation": {"source": "a measured one from the Crystallography Open Database", "space_group": "P-1", "cell": {"a": 7.498, "b": 8.132, "c": 9.776, "alpha": 71.61, "beta": 80.82, "gamma": 89.03}, "sites": [["C", "2i", 0.0616, 0.2762, 0.4713], ["C", "2i", 0.1187, 0.8105, 0.5128], ["C", "2i", 0.1371, 0.396, 0.3234], ["C", "2i", 0.1783, 0.065, 0.0722], ["C", "2i", 0.2144, 0.8937, 0.0867], ["C", "2i", 0.2352, 0.1898, 0.9396], ["C", "2i", 0.3047, 0.8479, 0.9705], ["C", "2i", 0.3244, 0.1494, 0.8188], ["C", "2i", 0.358, 0.9753, 0.838], ["C", "2i", 0.397, 0.2903, 0.6799], ["H", "2i", 0.0662, 0.3819, 0.2516], ["H", "2i", 0.1109, 0.8802, 0.5789], ["H", "2i", 0.1153, 0.0963, 0.1522], ["H", "2i", 0.1317, 0.516, 0.3247], ["H", "2i", 0.1539, 0.8857, 0.4118], ["H", "2i", 0.1766, 0.8065, 0.1777], ["H", "2i", 0.2092, 0.7222, 0.5374], ["H", "2i", 0.2632, 0.3687, 0.2969], ["H", "2i", 0.3301, 0.7301, 0.9813], ["H", "2i", 0.3433, 0.4082, 0.4917], ["O", "2i", 0.4605, 0.6313, 0.3303], ["N", "2i", 0.1362, 0.2413, 0.5857], ["N", "2i", 0.3017, 0.3272, 0.5688], ["Cl", "2i", 0.1933, 0.4057, 0.9228], ["Cl", "2i", 0.4724, 0.9187, 0.6914]]}}, "measured": ["Measured at 120 K: a = 7.498 Å, b = 8.132 Å, c = 9.776 Å, α = 71.61°, β = 80.82° and γ = 89.03° (Wardell et al., Acta Crystallographica E, 2006; COD 2209599). The relaxed volume is 4.3% smaller. In the measured cell, the relaxed fractional coordinates put every atom but H within 0.12 Å of its measured place, and every H within 0.25 Å. A measured place of H is often rough, above all where it was found with X-rays, which hardly see H and put it too near the atom that it is bonded to."], "notes_on_the_results": {"notes": ["DFT reaches this structure both by itself and after a learned potential has taken the relaxation's first steps. No distortion of lower symmetry was looked for, except any that an order of spins or orbitals brings, so the crystal may be unstable against one.", "The strongest bonds, judged by their lengths, form separate C₁₀H₁₀ON₂Cl₂ groups, and the shortest contact between those is H–O at 1.87 Å. Between atoms other than H it is O–N at 2.89 Å.", "No moments survive from a start with parallel spins.", "The band gap is direct, at the zone-boundary point k = (0.5, 0, 0.5). The valence bands are as high at the zone-boundary point k = (0.5, 0, 0), to within 0.01 eV. Here k is in the reciprocal axes of the conventional cell."]}, "run_times": {"relaxation_and_ground_state": ["The learned potential PET-MAD, first guess at the structure, which DFT may not use (50 atoms): 24 s on 4 vCPUs (Intel Xeon).", "r²SCAN+rVV10 single point, 2 runs (50 atoms, 18 k-points, spin-polarised): 8 to 13 s each on 16 vCPUs (AMD EPYC).", "r²SCAN+rVV10 relaxation, 5 runs (50 atoms): from 11 s (24 k-points, 2 steps) to 38 s (18 k-points, 17 steps) on 16 vCPUs (AMD EPYC), summing to 1.7 min.", "r²SCAN+rVV10 single point with band energies, 3 runs (50 atoms, 24 k-points): from 14 s (bands at 30 k-points) to 29 s (bands at 108 k-points) on 16 vCPUs (AMD EPYC), summing to 60 s.", "Together these used 50 vCPU-minutes."]}}